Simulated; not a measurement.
{"formula": "Ce5V2O12", "space_group": "P1", "property": "orbital make-up of the electronic states", "method": {"name": "r²SCAN+U (U = 1 eV on Ce and 1 eV on V), with Löwdin's projections of the states", "program": "dft", "known_error": "We haven't tested it with a U on an f shell, and without a U another choice of orbitals often changes a share by 10 to 60% of itself, and typically moves a centre by 0.1 eV, or by 0.3 for an early metal's d and 0.7 for a metal's p."}, "notes": ["The DFT code projects the states on free atoms' orbitals, made orthogonal by Löwdin's method, and our own script averages over energy, so counts and shares are approximate.", "The remaining notes are on the crystal's structure and ground state.", "r²SCAN+U can choose the wrong magnetic order, or give one to a crystal that really has none.", "With a U, an order of the d orbitals can distort a crystal far more than it really does."], "caution": "The crystal's structure or ground state is in some doubt; see the notes after the results.", "values": {"filled_shells": null, "shares_at_the_fermi_level_percent": null}, "structure": {"cell": {"a": 5.883, "b": 6.952, "c": 7.516, "alpha": 105.51, "beta": 90.15, "gamma": 114.94}, "sites": [["Ce", "1a", 0, 0, 0], ["Ce", "1a", 0.0051, 0.0054, 0.4926], ["Ce", "1a", 0.3119, 0.6243, 0.1555], ["Ce", "1a", 0.6215, 0.2427, 0.8095], ["Ce", "1a", 0.6264, 0.2487, 0.3023], ["V", "1a", 0.0841, 0.6241, 0.6587], ["V", "1a", 0.5461, 0.6242, 0.6435], ["O", "1a", 0.2151, 0.9511, 0.7321], ["O", "1a", 0.219, 0.9389, 0.2291], ["O", "1a", 0.2916, 0.6225, 0.8327], ["O", "1a", 0.3144, 0.626, 0.469], ["O", "1a", 0.407, 0.3108, 0.0731], ["O", "1a", 0.4098, 0.2971, 0.5695], ["O", "1a", 0.7175, 0.9345, 0.2262], ["O", "1a", 0.7349, 0.9515, 0.7367], ["O", "1a", 0.8063, 0.6223, 0.8249], ["O", "1a", 0.8235, 0.6261, 0.4748], ["O", "1a", 0.8905, 0.2972, 0.5648], ["O", "1a", 0.9071, 0.3127, 0.0759]], "relaxed_in": "r²SCAN+U (U = 1 eV on Ce and 1 eV on V)", "starting_structure": "a calculated one from the Alexandria database"}, "ground_state": {"method": "r²SCAN+U", "program": "dft", "energy_above_hull_meV_per_atom": 19, "magnetic_order": "ferromagnetic", "kind_of_order_is_decided_in_this_method": false}, "notes_on_the_results": {"notes": ["A run for this analysis departs from the ground state's: a moment differs by 1.68 μB. So one of the two isn't converged, or they are in different states. For that reason its figures, which follow, don't count as the crystal's values. Filled states per atom, of the shells that this analysis covers, with their centre, and in brackets their mean energies around the 10% and the 90% mark: Ce 5d, 1.3 electrons at −4.67 eV (−5.81 to −3.33); Ce 4f, 1.0 electrons at −1.19 eV (−4.05 to −0.03); V 3d, 3.0 electrons at −3.46 eV (−5.87 to −0.46); O 2p, 4.8 electrons at −4.10 eV (−5.66 to −2.81). Energies are from the Fermi level, and states are counted down to −12 eV. A shell may have gaps between its marks, and a little weight in a distant band can pull either one far out. The d shell of Ce is wide enough to take in part of its neighbours' states, so its count can be too high. The U lowers the filled states of the shell that it acts on and raises the empty ones, so these figures depend on its size.", "A run for this analysis departs from the ground state's: a moment differs by 1.68 μB. So one of the two isn't converged, or they are in different states. For that reason its figures, which follow, don't count as the crystal's values. States at the Fermi level, per eV and per atom of each element: Ce 5d 0.017, Ce 4f 2.893, V 3d 0.080 and O 2p 0.029. So the states there are 1% Ce 5d, 96% Ce 4f, 1% V 3d and 2% O 2p. All the states, of both spins, per eV and atom: 0.795 at the Fermi level. Below it they average 0.575 over 0.3 eV and 0.215 over 1.5 eV, and above it 0.329 and 0.620. Within 1.5 eV of the Fermi level, and averaged over about 0.1 eV, that density is highest (2.07) at the upper end of that range. Unaveraged, it is under 0.002, as in a gap or a very light band, from about −2.42 to −0.87 eV. The U lowers the filled states of the shell that it acts on and raises the empty ones, so these figures depend on its size.", "The remaining notes are on the crystal's structure and ground state.", "The crystal's relaxation began in space group C2/m with 19 atoms in the primitive cell, and didn't keep that symmetry.", "One structure of this formula that might lie lower, Ce₅V₂O₁₂ (from Alexandria, space group C2/m, with 19 atoms in its primitive cell), went uncalculated, so the energy above the hull may be too low.", "The magnetic order is undecided, since the lowest states are too close to rank with confidence.", "The electrons with a U may settle in several states, and this is the lowest that a search found in this cell.", "The crystal comes out as a metal with its U, which suits insulators: a U favours moments, and an order of charges or orbitals that would open a gap can be missed."]}, "run_times": {"this_property": ["r²SCAN+U single point with density of states, with its SCF unconverged (19 atoms, 210 k-points, 1,287-point k-mesh for the density of states, spin-polarised): 9.1 min on 16 vCPUs (Intel Xeon).", "r²SCAN+U single point with density of states, with its SCF unconverged (19 atoms, 720 k-points, 1,287-point k-mesh for the density of states, spin-polarised): 11 min on 32 vCPUs (AMD EPYC).", "r²SCAN+U single point with density of states, 2 runs (19 atoms, 1,287-point k-mesh for the density of states, spin-polarised): 18 min (210 k-points) and 3.8 h (720 k-points) on 32 vCPUs.", "Together these used 141 vCPU-hours."]}}